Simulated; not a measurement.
{"formula": "LaHfPt", "space_group": "P4/nmm", "property": "Bader charges", "method": {"name": "r²SCAN, with Bader's analysis of the density", "program": "our DFT code", "known_error": "In our tests on over 100 crystals, our DFT code's and VASP's mean charges of an element differed by 0.01 e in the median, and by about 0.3 e at most, in perchlorates, where our DFT code's match a calculation with all the electrons."}, "notes": ["A Bader charge is not an oxidation state: in a salt it's usually smaller, and in an alloy it also counts how the atoms share the space.", "Our own script averages the atoms' charges, and gives any maximum of the density on a bond between two like atoms of a non-metal or metalloid to those atoms.", "Electrons between the atoms, as in an electride, count as an atom's unless the density has a maximum there.", "The values leave out spin–orbit coupling."], "values": {"mean_charges_e": {"La": 1.21, "Hf": 1.53, "Pt": -2.74}, "mean_basin_volumes_Å3": {"La": 26.1, "Hf": 15.5, "Pt": 34.7}}, "structure": {"origin_choice": 2, "cell": {"a": 4.701, "c": 6.904}, "sites": [["La", "2c", 0.25, 0.25, 0.38], ["Hf", "2a", 0.75, 0.25, 0], ["Pt", "2c", 0.25, 0.25, 0.8087]], "relaxed_in": "r²SCAN", "starting_structure": "a calculated one from the Alexandria database"}, "ground_state": {"method": "r²SCAN", "program": "our DFT code", "energy_above_hull_meV_per_atom": 0, "magnetic_order": "none"}, "run_times": {"this_property": ["Our DFT code, r²SCAN single point with Bader charges (6 atoms, 576 k-points): 28 s on 4 vCPUs (AMD EPYC)."]}}